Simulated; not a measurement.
{"formula": "Rh2FeSn", "space_group": "I4/mmm", "property": "electric field gradients and quadrupole couplings", "method": {"name": "r²SCAN", "program": "dft", "known_error": "In our tests on 74 crystals, none a known magnet or with a U, 83 quadrupole couplings lay typically 10% from the measured ones, but small ones can be far off, and in four salts with nearly degenerate d orbitals Fe's Mössbauer splittings were mostly 1.6 to 3 times too large."}, "notes": ["The gradients are for atoms at rest. Vzz is the tensor's principal value of largest size.", "Spin–orbit coupling is left out, which can move the gradients at and beside Sn. In our tests it moved some heavy elements' by next to nothing, and Bi's in Bi₂Se₃ by over half.", "The gradients are those of the magnetic state, whose order, uneven filling of the orbitals or slight distortion can give a site a gradient or an asymmetry that the structure's symmetry forbids. Where it makes a site's atoms differ, the largest is given.", "The remaining notes are on the crystal's structure and ground state.", "r²SCAN can give a metal moments that are too large, or that the real one lacks, and can choose the wrong order."], "caution": "Some of these results are doubtful; see the notes after them.", "structure": {"cell": {"a": 4.134, "c": 6.99}, "sites": [["Rh", "4d", 0, 0.5, 0.25], ["Fe", "2a", 0, 0, 0], ["Sn", "2b", 0, 0, 0.5]], "relaxed_in": "r²SCAN", "starting_structure": "a calculated one from the Materials Project"}, "values": {"sites": {"Rh": {"Vzz_1e21_V_per_m2": 1.7, "asymmetry": 0.0}, "Fe": {"Vzz_1e21_V_per_m2": -1.28, "asymmetry": 0.0, "Vzz_axis": "along c"}, "Sn": {"Vzz_1e21_V_per_m2": -2.82, "asymmetry": 0.0}}}, "ground_state": {"method": "r²SCAN", "program": "dft", "energy_above_hull_meV_per_atom": 0, "magnetic_order": "ferromagnetic"}, "notes_on_the_results": {"notes": ["By Löwdin's projections, Fe's d orbitals hold 6.45 electrons, and dxy + dx²−y² − (dxz + dyz)/2 − dz² is +0.01, with z along the axis of Vzz. These counts move charge from anions to cations, so they compare only between sites with like neighbours, and to about 0.03 electron. A positive imbalance makes Vzz more positive, but uneven p orbitals, which aren't counted, often outweigh it.", "At Rh and Sn, a coarser mesh of k-points may change the gradient by up to a quarter, or by 0.04 × 10²¹ V/m² where it is small.", "The remaining notes are on the crystal's structure and ground state.", "Learned potentials relaxed some other structures of this formula and put them higher, and DFT didn't calculate them, so one may still be lower."]}, "run_times": {"this_property": ["r²SCAN single point with electric field gradients, 2 runs (4 atoms, spin-polarised): 28 s (6,400 k-points) and 58 s (18,000 k-points) on 16 vCPUs (AMD EPYC).", "r²SCAN single point (4 atoms, 3,456 k-points, spin-polarised): 85 s on 4 vCPUs (AMD EPYC).", "Together these used 29 vCPU-minutes."]}}